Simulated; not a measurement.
{"formula": "C14H24Si2", "space_group": "C2/m", "property": "orbital make-up of the electronic states", "method": {"name": "r²SCAN+rVV10, with Löwdin's projections of the states", "program": "our DFT code", "known_error": "In our tests on 61 crystals, our DFT code and VASP agreed within 0.05 eV on a centre and 1 point on a share nine times in ten, but another choice of orbitals often changes a share by 10 to 60% of itself, and typically moves a centre by 0.1 eV, or by 0.3 for an early metal's d and 0.7 for a metal's p."}, "notes": ["Our DFT code projects the states on free atoms' orbitals, made orthogonal by Löwdin's method, and our own script averages over energy, so counts and shares are approximate.", "A shell's centre is the mean energy of the middle 80% of its filled states, over all its element's atoms, and its marks are the means around their 10% and 90% points. Its count includes its share of the bonds, so a formally empty shell has one too.", "Energies are from the valence-band top, and states are counted down to −12 eV, or −17 for Si 3p and C 2p. A shell may have gaps between its marks, so its centre is a mean and needn't be a level. Weight in a distant band can pull a mark far out, and the centre too.", "The shares of the highest filled and the lowest empty state are means over any states that are degenerate with them. Those within 0.3 eV can differ, since a flatter band nearby can outweigh that state.", "The rest of the states lies in shells that aren't named, such as most elements' outer s, or in no orbital, as between the atoms.", "The remaining notes are on the crystal's structure and ground state.", "In a crystal of molecules, the gap in r²SCAN+rVV10 was typically 35 to 45% narrower than by G₀W₀ in our tests."], "structure": {"cell": {"a": 13.772, "b": 10.44, "c": 5.53, "beta": 107.4}, "sites": [["Si", "4i", 0.1559, 0, 0.8725], ["C", "4g", 0, 0.3665, 0], ["C", "4i", 0.0377, 0, 0.9635], ["C", "4i", 0.2624, 0, 0.1739], ["C", "8j", 0.0449, 0.4333, 0.2234], ["C", "8j", 0.1582, 0.1482, 0.6852], ["H", "4g", 0, 0.2625, 0], ["H", "4i", 0.3361, 0, 0.1375], ["H", "8j", 0.0792, 0.3817, 0.3982], ["H", "8j", 0.1027, 0.1429, 0.4969], ["H", "8j", 0.1415, 0.2325, 0.7829], ["H", "8j", 0.2338, 0.1609, 0.6622], ["H", "8j", 0.2419, 0.4155, 0.7135]], "relaxed_in": "r²SCAN+rVV10", "starting_structure": "a measured one from the Crystallography Open Database"}, "values": {"filled_shells": {"Si 3p": {"electrons_per_atom": 1.9, "centre_eV": null, "lower_mark_eV": null, "upper_mark_eV": -1.2}, "C 2p": {"electrons_per_atom": 3.4, "centre_eV": -3.28, "lower_mark_eV": -7.8, "upper_mark_eV": -0.4}, "H 1s": {"electrons_per_atom": 0.7, "centre_eV": -4.93, "lower_mark_eV": -11.3, "upper_mark_eV": -2.2}}, "shares_within_0.3_eV_of_the_valence_band_top_percent": {"C 2p": 96, "Si 3p": 1, "H 1s": 1, "the rest": 1}, "shares_within_0.3_eV_of_the_conduction_band_bottom_percent": {"C 2p": 85, "Si 3p": 3, "H 1s": 2, "the rest": 10}, "shares_of_the_highest_filled_state_percent": {"C 2p": 98, "Si 3p": 1, "the rest": 1}, "shares_of_the_lowest_empty_state_percent": {"C 2p": 86, "H 1s": 2, "Si 3p": 2, "the rest": 10}}, "ground_state": {"method": "r²SCAN+rVV10", "program": "our DFT code", "energy_above_hull_meV_per_atom": 114, "magnetic_order": "none"}, "notes_on_the_results": {"notes": ["Part of Si 3p lies far down, among the s bands, which pull its lower mark down to −11.4 eV, and can pull its centre too, which comes out at −4.10 eV, so neither is given as a value.", "The remaining notes are on the crystal's structure and ground state.", "Its volume ends 8% smaller than in the measured structure from which it began. The calculation leaves out thermal and zero-point expansion."]}, "run_times": {"this_property": ["Our DFT code, r²SCAN+rVV10 single point with density of states (40 atoms, 45 k-points, 539-point k-mesh for the density of states): 35 s on 16 vCPUs (AMD EPYC)."]}}